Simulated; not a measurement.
{"formula": "Ir2Pt", "space_group": "Immm", "property": "band gap", "method": {"name": "HSE06, without phonons or spin–orbit coupling", "program": "dft", "known_error": "In our tests HSE06 closed several narrow gaps, of up to 0.3 eV, and an optical one of 0.75 eV. A zero can also be false where the real crystal has a lower symmetry."}, "values": {"band_gap_eV": 0.0, "band_gap_with_spin_orbit_eV": null}, "structure": {"cell": {"a": 2.753, "b": 3.861, "c": 8.214}, "sites": [["Ir", "4i", 0, 0, 0.3303], ["Pt", "2a", 0, 0, 0]], "relaxed_in": "r²SCAN", "starting_structure": "a calculated one from the Alexandria database"}, "ground_state": {"method": "r²SCAN", "program": "dft", "energy_above_hull_meV_per_atom": 74, "band_gap_eV": 0.0, "band_gap_with_spin_orbit_eV": 0.0, "magnetic_order": "none"}, "notes_on_the_results": {"notes": ["HSE06 with spin–orbit coupling wasn't run, since so plain a metal would have no gap with it either."]}, "run_times": {"this_property": ["HSE06 single point with band energies (3 atoms, 384 k-points, bands at 8 k-points): 10 s on 16 vCPUs (Intel Xeon)."]}}